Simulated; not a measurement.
{"subject": "A step of wet etching: the Si–N bond of Si(NH₂)₂(OH)–N(SiH₃)₂, attacked in water by F⁻ with NH₄⁺, with 3 further water molecules", "context": "The cluster is a free molecule that stands for one site of silicon nitride, with no lattice to hold it. The etchant is met in ammonium fluoride. Clusters and etchants are crossed systematically, so this needn't be a workable etch, and one step's rate isn't a film's etch rate.", "cluster_smiles": "N[Si:1](N)(O)[N:2]([SiH3])[SiH3]", "etchant_smiles": "[F-:3].[NH4+]", "numbered_atoms": "1 is the centre, 2 leaves it, and 3 or an atom like it attacks. Protons on N, O, S and halogens are free to move, so the names are of the starting forms.", "total_charge": 0, "method": {"search": "A learned potential (OrbMol-v2), with a correction for the solvent that we fitted to DFT, searched at random for the complexes, intermediates and saddles, with protons passing directly or by way of the other molecules. It kept only paths on which the named etchant breaks the named bond, though a water may bind the centre too, and which leave the cluster's other bonds whole. So an attack by another of the molecules, on another bond or on a capping group may be faster. Most of that search ran on a quicker network that we taught to copy the potential, which then refined the lowest. All structures are closed shells, so no path by way of radicals, or of the solid's own electrons and holes, was searched.", "structures_and_vibrations": "B3LYP-D4 in PySCF, in a C-PCM continuum of water with SMD's radii (but at least 2 Å for metals), then converged the lowest candidates, followed each saddle downhill to both its ends by relaxations in short steps, and gave the vibrations, by differences of its forces. Its basis is def2-SVP on H to F, and def2-TZVP on heavier atoms without the main groups' f functions, with diffuse functions on N, chalcogens and halogens. Every structure, vibration and energy here is from DFT or beyond. ", "energies": "Final energies are single points by PySCF, in the def2-TZVPD basis with density fitting, in SMD's continuum of water at 25 °C, with SMD18's radii for Br and I and at least 2 Å for each metal. Elements past Kr have def2's scalar-relativistic core potentials, and there is no other relativity, no spin–orbit coupling and no counterpoise correction. The second continuum is C-PCM, with 1.2 times the van der Waals radii (1.32 Å for H, and at least 2.4 Å for metals) and no surface tensions. The values in a vacuum are on the same structures. There most ions with two or more negative charges don't bind their last electrons, which only the basis holds in. CCSD(T) is a composite estimate of its basis limit in a vacuum, with ωB97M-V's solvation energy added: Hartree–Fock in quadruple zeta, MP2's correlation extrapolated from triple and quadruple zeta (both by PySCF), and Psi4's DLPNO-CCSD(T) less its local MP2 in triple zeta, with its normal cut-offs, but for a tight one on pairs and looser ones on triples. The bases are jun-cc-pV(n+d)Z for H, B to F and Al to Cl, cc-pwCVnZ for the d block, and aug-cc-pwCVnZ less its highest diffuse shell for the heavier p block, with core potentials from Cu on. The d block's outer cores and the heavier p block's d shells are correlated, and other cores are frozen. On 14 small reactions of ours, the local approximation was 0.014 eV (0.6% of their mean size) from canonical CCSD(T) on average, and at most 0.04 eV (3%), and bound every complex a little too weakly.", "charges_and_bond_orders": "Charges, Wiberg's bond orders (both in intrinsic atomic orbitals) and frontier levels are ωB97M-V's in SMD. Atoms are numbered by their lines in that point's own structure, and angles are in degrees.", "free_energies": "A free energy adds to each method's energy the zero-point and thermal terms of a rigid rotor and harmonic oscillator, with Grimme's free-rotor entropy for soft modes, at 1 mol/L. Each state is the lowest arrangement that was found for it, with no symmetry number or entropy of conformers, so values are for one bond. Changes of conformer and of hydrogen bonds, the moves of protons away from an intermediate's centre or within the reactants' and products' complexes, and a metal's uptake of water are all taken to be fast.", "barriers_and_rates": "The barrier is the largest rise in free energy along the path, from the separate reactants, their complex, or any intermediate that is reached before that rise's top. B3LYP-D4, with estimated thermal terms, judges which minima off the path are so reached. But where such a minimum seemed deep enough to raise the barrier, and its way in lay within about 30 kJ/mol of that top, ωB97M-V at 25 °C settles it for all methods. Every method's barrier is along the path that is lowest by ωB97M-V, which needn't be its own lowest. Rates are Eyring's, with no tunnelling or recrossing. The continuum is that of pure water at 25 °C at every temperature, which is a rough stand-in for a hot or concentrated bath, and its own entropy is counted in the energy. Bringing molecules together costs a gas's entropy here, so a barrier from the separate reactants probably grows too fast with temperature, by roughly 15 kJ/mol in 100 K, and these rates give no reliable activation energy."}, "known_errors": "These calculations missed their check against measurements, in every method. On 31 measured rates of molecules in water, ωB97M-V's barriers are 13 kJ/mol (17%) off on average, which is over a hundredfold in rate. It orders 49 of 53 clearly different pairs of molecules' rates rightly, but its differences are about as far off as the measured ones are large. Against 19 etch rates of Si, Ge and their compounds, each taken as one site's barrier, it's 27 kJ/mol (30%) off, and orders only 16 of 21 clear pairs rightly, so it doesn't predict selectivities. Its 22 activation energies are 30 kJ/mol (51%) too low on average. No molecule tested an oxidation, fluoride's attack on Si, or any bond of Si or Ge but Si–O, and nothing tested HfO₂, ZrO₂, a low-k film or any III–V compound but AlN. For Si–N bonds, ωB97M-V's barriers are 38 kJ/mol (40%) too low on average against six etch rates of silicon nitride, and they wrongly make it faster than silica in dilute HF. In our own tests, three new searches in place of the one, with an earlier and less thorough way of following them up, moved 102 barriers by 4 kJ/mol (6%) on average, 13 of them by over 10, and by at most 26. Converging and vibrating the structures again in a triple-zeta basis on every atom moved 21 smaller cases' barriers by 1.2 kJ/mol (1.4%) on average, and by at most 4. The forces leave out the grid's response. Adding it, on a finer grid, moved 34 structures' free energies by 0.3 kJ/mol on average (0.4% of a typical barrier), and by at most 3.", "separate_reactants": {"about": "The zero of every level is the cluster alone at 1 mol/L, and the etchant together with its waters at 1 mol/L, each in the continuum. That leaves out the coming together of F⁻ and NH₄⁺ from a dilute bath, whose free energy is −6 kJ/mol by ωB97M-V at 1 mol/L, from three waters round each. The etchant's waters are arranged as in a further search, for forms with fewer hydrogen bonds, whose softer vibrations lower the free energy. ", "cluster": {"centre": "Si2", "centre's_charge": 1.79, "centre's_neighbours": [{"atoms": "Si2–N5", "group": "N(Si)(Si), which leaves", "length_ang": 1.739, "bond_order": 0.7, "charge": -1.34, "hydrogen_bonds_accepted": 0}, {"atoms": "Si2–N1", "group": "NH₂", "length_ang": 1.707, "bond_order": 0.82, "charge": -1.05, "hydrogen_bonds_accepted": 0, "angle_from_the_leaving_atom": 119}, {"atoms": "Si2–N3", "group": "NH₂", "length_ang": 1.704, "bond_order": 0.83, "charge": -1.05, "hydrogen_bonds_accepted": 0, "angle_from_the_leaving_atom": 107}, {"atoms": "Si2–O4", "group": "OH", "length_ang": 1.661, "bond_order": 0.71, "charge": -0.91, "hydrogen_bonds_accepted": 0, "angle_from_the_leaving_atom": 101}], "highest_filled_eV": -9.498, "lowest_empty_eV": 0.801}, "etchant_with_its_waters": {"molecules": "F⁻ + NH₄⁺ + 3 H₂O", "highest_filled_eV": -11.274, "imaginary_modes_counted_as_real_per_cm": ["50i", "33i", "23i", "15i"]}}, "mechanism": "associative: the centre takes a new group, and the bond breaks afterwards", "lowest_path_found": [{"point": "the reactants' complex", "molecules": "Si₃H₁₁N₃O + F⁻ + NH₄⁺ + 3 H₂O", "free_energy_at_25_C_kJ_per_mol": {"ωB97M-V": 23.6, "PBE0-D3(BJ)": 12.3, "r²SCAN-D4": 13.8, "LC-ωPBE-D3(BJ)": 24.5, "ωB97M-V in C-PCM": 19.2}, "energy_without_thermal_terms_by_ωB97M-V_kJ_per_mol": -53.1, "centre": "Si2", "centre's_charge": 1.79, "centre's_neighbours": [{"atoms": "Si2–N5", "group": "N(Si)(Si), which leaves", "length_ang": 1.735, "bond_order": 0.73, "charge": -1.34, "hydrogen_bonds_accepted": 0}, {"atoms": "Si2–N1", "group": "NH₂", "length_ang": 1.73, "bond_order": 0.77, "charge": -1.03, "hydrogen_bonds_accepted": 1, "angle_from_the_leaving_atom": 116}, {"atoms": "Si2–N3", "group": "NH₂", "length_ang": 1.728, "bond_order": 0.77, "charge": -1.02, "hydrogen_bonds_accepted": 1, "angle_from_the_leaving_atom": 113}, {"atoms": "Si2–O4", "group": "OH", "length_ang": 1.636, "bond_order": 0.78, "charge": -0.93, "hydrogen_bonds_accepted": 0, "angle_from_the_leaving_atom": 102}]}, {"point": "saddle 1", "what": "Between the two ends of its descents, Si2–F8 forms.", "unstable_mode_per_cm": "91i", "that_mode_mostly_changes": ["Si2–F8"], "free_energy_at_25_C_kJ_per_mol": {"ωB97M-V": 58.8, "PBE0-D3(BJ)": 59.4, "r²SCAN-D4": 53.3, "LC-ωPBE-D3(BJ)": 64.9, "ωB97M-V in C-PCM": 56.7}, "energy_without_thermal_terms_by_ωB97M-V_kJ_per_mol": -25.6, "centre": "Si2", "centre's_charge": 1.79, "centre's_neighbours": [{"atoms": "Si2–N5", "group": "N(Si)(Si), which leaves", "length_ang": 1.714, "bond_order": 0.78, "charge": -1.32, "hydrogen_bonds_accepted": 0}, {"atoms": "Si2–N1", "group": "NH₂", "length_ang": 1.709, "bond_order": 0.83, "charge": -1.01, "hydrogen_bonds_accepted": 1, "angle_from_the_leaving_atom": 124}, {"atoms": "Si2–N3", "group": "NH₃", "length_ang": 1.855, "bond_order": 0.54, "charge": -0.78, "hydrogen_bonds_accepted": 0, "angle_from_the_leaving_atom": 111}, {"atoms": "Si2–O4", "group": "OH", "length_ang": 1.643, "bond_order": 0.76, "charge": -0.95, "hydrogen_bonds_accepted": 0, "angle_from_the_leaving_atom": 104}, {"atoms": "Si2–F8", "group": "F", "length_ang": 2.415, "bond_order": 0.13, "charge": -0.67, "hydrogen_bonds_accepted": 2, "angle_from_the_leaving_atom": 79}]}, {"point": "intermediate 1", "what": "an adduct", "molecules": "Si₃H₁₂N₃OF + NH₃ + 3 H₂O", "free_energy_at_25_C_kJ_per_mol": {"ωB97M-V": 9.9, "PBE0-D3(BJ)": 7.6, "r²SCAN-D4": 3.8, "LC-ωPBE-D3(BJ)": 15.0, "ωB97M-V in C-PCM": 2.5}, "energy_without_thermal_terms_by_ωB97M-V_kJ_per_mol": -75.0, "centre": "Si2", "centre's_charge": 1.8, "centre's_neighbours": [{"atoms": "Si2–N5", "group": "N(Si)(Si), which leaves", "length_ang": 1.769, "bond_order": 0.65, "charge": -1.34, "hydrogen_bonds_accepted": 0}, {"atoms": "Si2–N1", "group": "NH₂", "length_ang": 1.739, "bond_order": 0.77, "charge": -1.0, "hydrogen_bonds_accepted": 1, "angle_from_the_leaving_atom": 119}, {"atoms": "Si2–N3", "group": "NH₃", "length_ang": 2.02, "bond_order": 0.4, "charge": -0.77, "hydrogen_bonds_accepted": 0, "angle_from_the_leaving_atom": 90}, {"atoms": "Si2–O4", "group": "OH", "length_ang": 1.661, "bond_order": 0.74, "charge": -0.89, "hydrogen_bonds_accepted": 1, "angle_from_the_leaving_atom": 114}, {"atoms": "Si2–F8", "group": "F", "length_ang": 1.715, "bond_order": 0.49, "charge": -0.65, "hydrogen_bonds_accepted": 0, "angle_from_the_leaving_atom": 96}]}, {"point": "saddle 2", "what": "Between the two ends of its descents, H29 moves from O10 to N1.", "unstable_mode_per_cm": "996i", "that_mode_mostly_changes": ["O10–H29", "N1–H29"], "free_energy_at_25_C_kJ_per_mol": {"ωB97M-V": 53.7, "PBE0-D3(BJ)": 42.9, "r²SCAN-D4": 34.8, "LC-ωPBE-D3(BJ)": 53.3, "ωB97M-V in C-PCM": 51.3}, "energy_without_thermal_terms_by_ωB97M-V_kJ_per_mol": -19.6, "centre": "Si2", "centre's_charge": 1.83, "centre's_neighbours": [{"atoms": "Si2–N5", "group": "N(Si)(Si), which leaves", "length_ang": 1.753, "bond_order": 0.67, "charge": -1.34, "hydrogen_bonds_accepted": 0}, {"atoms": "Si2–N1", "group": "NH₃", "length_ang": 1.845, "bond_order": 0.58, "charge": -0.87, "hydrogen_bonds_accepted": 0, "angle_from_the_leaving_atom": 100}, {"atoms": "Si2–N3", "group": "NH₃", "length_ang": 2.026, "bond_order": 0.41, "charge": -0.75, "hydrogen_bonds_accepted": 0, "angle_from_the_leaving_atom": 91}, {"atoms": "Si2–O4", "group": "OH", "length_ang": 1.643, "bond_order": 0.78, "charge": -0.9, "hydrogen_bonds_accepted": 1, "angle_from_the_leaving_atom": 116}, {"atoms": "Si2–F8", "group": "F", "length_ang": 1.661, "bond_order": 0.56, "charge": -0.59, "hydrogen_bonds_accepted": 1, "angle_from_the_leaving_atom": 112}], "other_changing_bonds": [{"atoms": "N1–H29", "length_ang": 1.273, "bond_order": 0.46}, {"atoms": "O10–H29", "length_ang": 1.246, "bond_order": 0.41}]}, {"point": "intermediate 2", "what": "an adduct", "molecules": "Si₃H₁₃N₃OF⁺ + NH₃ + OH⁻ + 2 H₂O", "free_energy_at_25_C_kJ_per_mol": {"ωB97M-V": 41.3, "PBE0-D3(BJ)": 33.0, "r²SCAN-D4": 27.0, "LC-ωPBE-D3(BJ)": 41.8, "ωB97M-V in C-PCM": 35.4}, "energy_without_thermal_terms_by_ωB97M-V_kJ_per_mol": -39.6, "centre": "Si2", "centre's_charge": 1.84, "centre's_neighbours": [{"atoms": "Si2–N5", "group": "N(Si)(Si), which leaves", "length_ang": 1.75, "bond_order": 0.67, "charge": -1.35, "hydrogen_bonds_accepted": 0}, {"atoms": "Si2–N1", "group": "NH₃", "length_ang": 1.958, "bond_order": 0.46, "charge": -0.76, "hydrogen_bonds_accepted": 0, "angle_from_the_leaving_atom": 93}, {"atoms": "Si2–N3", "group": "NH₃", "length_ang": 1.937, "bond_order": 0.47, "charge": -0.77, "hydrogen_bonds_accepted": 0, "angle_from_the_leaving_atom": 93}, {"atoms": "Si2–O4", "group": "OH", "length_ang": 1.622, "bond_order": 0.85, "charge": -0.96, "hydrogen_bonds_accepted": 0, "angle_from_the_leaving_atom": 123}, {"atoms": "Si2–F8", "group": "F", "length_ang": 1.653, "bond_order": 0.57, "charge": -0.6, "hydrogen_bonds_accepted": 0, "angle_from_the_leaving_atom": 112}]}, {"point": "saddle 3", "what": "Between the two ends of its descents, Si2–O11 forms and H17 moves from O11 to O12.", "unstable_mode_per_cm": "82i", "that_mode_mostly_changes": ["Si2–O11"], "free_energy_at_25_C_kJ_per_mol": {"ωB97M-V": 62.3, "PBE0-D3(BJ)": 61.4, "r²SCAN-D4": 50.0, "LC-ωPBE-D3(BJ)": 66.4, "ωB97M-V in C-PCM": 62.4}, "energy_without_thermal_terms_by_ωB97M-V_kJ_per_mol": -26.4, "centre": "Si2", "centre's_charge": 1.81, "centre's_neighbours": [{"atoms": "Si2–N5", "group": "N(Si)(Si), which leaves", "length_ang": 1.757, "bond_order": 0.68, "charge": -1.34, "hydrogen_bonds_accepted": 0}, {"atoms": "Si2–N1", "group": "NH₃", "length_ang": 1.944, "bond_order": 0.47, "charge": -0.75, "hydrogen_bonds_accepted": 0, "angle_from_the_leaving_atom": 97}, {"atoms": "Si2–N3", "group": "NH₃", "length_ang": 1.899, "bond_order": 0.51, "charge": -0.77, "hydrogen_bonds_accepted": 0, "angle_from_the_leaving_atom": 100}, {"atoms": "Si2–O4", "group": "OH", "length_ang": 1.662, "bond_order": 0.72, "charge": -0.91, "hydrogen_bonds_accepted": 1, "angle_from_the_leaving_atom": 105}, {"atoms": "Si2–F8", "group": "F", "length_ang": 1.673, "bond_order": 0.54, "charge": -0.61, "hydrogen_bonds_accepted": 0, "angle_from_the_leaving_atom": 101}, {"atoms": "Si2–O11", "group": "OH₂", "length_ang": 2.669, "bond_order": 0.12, "charge": -0.82, "hydrogen_bonds_accepted": 0, "angle_from_the_leaving_atom": 173}], "other_changing_bonds": [{"atoms": "O11–H17", "length_ang": 1.023, "bond_order": 0.66}, {"atoms": "O12–H17", "length_ang": 1.552, "bond_order": 0.2}], "other_imaginary_modes_counted_as_real_per_cm": ["0i"]}, {"point": "intermediate 3", "what": "an adduct", "molecules": "Si₃H₁₄N₃O₂F + NH₃ + 2 H₂O", "free_energy_at_25_C_kJ_per_mol": {"ωB97M-V": -18.0, "PBE0-D3(BJ)": -11.1, "r²SCAN-D4": -20.7, "LC-ωPBE-D3(BJ)": -13.2, "ωB97M-V in C-PCM": -20.4}, "energy_without_thermal_terms_by_ωB97M-V_kJ_per_mol": -114.7, "centre": "Si2", "centre's_charge": 1.78, "centre's_neighbours": [{"atoms": "Si2–N5", "group": "N(Si)(Si), which leaves", "length_ang": 1.823, "bond_order": 0.59, "charge": -1.33, "hydrogen_bonds_accepted": 0}, {"atoms": "Si2–N1", "group": "NH₃", "length_ang": 1.98, "bond_order": 0.43, "charge": -0.74, "hydrogen_bonds_accepted": 0, "angle_from_the_leaving_atom": 92}, {"atoms": "Si2–N3", "group": "NH₃", "length_ang": 1.971, "bond_order": 0.43, "charge": -0.74, "hydrogen_bonds_accepted": 0, "angle_from_the_leaving_atom": 92}, {"atoms": "Si2–O4", "group": "OH", "length_ang": 1.737, "bond_order": 0.6, "charge": -0.93, "hydrogen_bonds_accepted": 0, "angle_from_the_leaving_atom": 91}, {"atoms": "Si2–F8", "group": "F", "length_ang": 1.769, "bond_order": 0.45, "charge": -0.63, "hydrogen_bonds_accepted": 1, "angle_from_the_leaving_atom": 179}, {"atoms": "Si2–O11", "group": "OH", "length_ang": 1.734, "bond_order": 0.59, "charge": -0.89, "hydrogen_bonds_accepted": 1, "angle_from_the_leaving_atom": 91}]}, {"point": "saddle 4", "what": "Between the two ends of its descents, H28 moves from N3 to O10 and H32 moves from O10 to N5.", "unstable_mode_per_cm": "1027i", "that_mode_mostly_changes": ["O10–H28", "N3–H28"], "free_energy_at_25_C_kJ_per_mol": {"ωB97M-V": 56.6, "PBE0-D3(BJ)": 55.9, "r²SCAN-D4": 43.8, "LC-ωPBE-D3(BJ)": 56.7, "ωB97M-V in C-PCM": 56.0}, "energy_without_thermal_terms_by_ωB97M-V_kJ_per_mol": -25.3, "centre": "Si2", "centre's_charge": 1.79, "centre's_neighbours": [{"atoms": "Si2–N5", "group": "NH(Si)(Si), which leaves", "length_ang": 2.027, "bond_order": 0.4, "charge": -1.11, "hydrogen_bonds_accepted": 0}, {"atoms": "Si2–N1", "group": "NH₃", "length_ang": 1.976, "bond_order": 0.43, "charge": -0.75, "hydrogen_bonds_accepted": 0, "angle_from_the_leaving_atom": 178}, {"atoms": "Si2–N3", "group": "NH₃", "length_ang": 1.874, "bond_order": 0.56, "charge": -0.87, "hydrogen_bonds_accepted": 0, "angle_from_the_leaving_atom": 89}, {"atoms": "Si2–O4", "group": "OH", "length_ang": 1.715, "bond_order": 0.59, "charge": -0.9, "hydrogen_bonds_accepted": 1, "angle_from_the_leaving_atom": 90}, {"atoms": "Si2–F8", "group": "F", "length_ang": 1.721, "bond_order": 0.49, "charge": -0.65, "hydrogen_bonds_accepted": 0, "angle_from_the_leaving_atom": 89}, {"atoms": "Si2–O11", "group": "OH", "length_ang": 1.738, "bond_order": 0.6, "charge": -0.93, "hydrogen_bonds_accepted": 0, "angle_from_the_leaving_atom": 90}], "other_changing_bonds": [{"atoms": "N3–H28", "length_ang": 1.274, "bond_order": 0.46}, {"atoms": "O10–H28", "length_ang": 1.241, "bond_order": 0.41}, {"atoms": "O10–H32", "length_ang": 1.789, "bond_order": 0.1}]}, {"point": "intermediate 4", "what": "an adduct", "molecules": "Si₃H₁₄N₃O₂F + NH₃ + 2 H₂O", "free_energy_at_25_C_kJ_per_mol": {"ωB97M-V": 43.4, "PBE0-D3(BJ)": 50.6, "r²SCAN-D4": 41.3, "LC-ωPBE-D3(BJ)": 48.8, "ωB97M-V in C-PCM": 40.1}, "energy_without_thermal_terms_by_ωB97M-V_kJ_per_mol": -43.5, "centre": "Si2", "centre's_charge": 1.79, "centre's_neighbours": [{"atoms": "Si2–N5", "group": "NH(Si)(Si), which leaves", "length_ang": 2.076, "bond_order": 0.36, "charge": -1.09, "hydrogen_bonds_accepted": 0}, {"atoms": "Si2–N1", "group": "NH₃", "length_ang": 1.982, "bond_order": 0.43, "charge": -0.75, "hydrogen_bonds_accepted": 0, "angle_from_the_leaving_atom": 177}, {"atoms": "Si2–N3", "group": "NH₂", "length_ang": 1.818, "bond_order": 0.64, "charge": -0.98, "hydrogen_bonds_accepted": 1, "angle_from_the_leaving_atom": 90}, {"atoms": "Si2–O4", "group": "OH", "length_ang": 1.72, "bond_order": 0.59, "charge": -0.9, "hydrogen_bonds_accepted": 1, "angle_from_the_leaving_atom": 90}, {"atoms": "Si2–F8", "group": "F", "length_ang": 1.731, "bond_order": 0.48, "charge": -0.66, "hydrogen_bonds_accepted": 0, "angle_from_the_leaving_atom": 88}, {"atoms": "Si2–O11", "group": "OH", "length_ang": 1.75, "bond_order": 0.59, "charge": -0.92, "hydrogen_bonds_accepted": 0, "angle_from_the_leaving_atom": 88}]}, {"point": "saddle 5", "what": "Between the two ends of its descents, Si2–N5 breaks.", "unstable_mode_per_cm": "103i", "that_mode_mostly_changes": ["Si2–N5"], "free_energy_at_25_C_kJ_per_mol": {"ωB97M-V": 44.8, "PBE0-D3(BJ)": 52.0, "r²SCAN-D4": 42.9, "LC-ωPBE-D3(BJ)": 53.3, "ωB97M-V in C-PCM": 42.6}, "energy_without_thermal_terms_by_ωB97M-V_kJ_per_mol": -38.7, "centre": "Si2", "centre's_charge": 1.82, "centre's_neighbours": [{"atoms": "Si2–N5", "group": "NH(Si)(Si), which leaves", "length_ang": 2.495, "bond_order": 0.18, "charge": -1.15, "hydrogen_bonds_accepted": 0}, {"atoms": "Si2–N1", "group": "NH₃", "length_ang": 1.92, "bond_order": 0.47, "charge": -0.76, "hydrogen_bonds_accepted": 0, "angle_from_the_leaving_atom": 174}, {"atoms": "Si2–N3", "group": "NH₂", "length_ang": 1.784, "bond_order": 0.7, "charge": -0.98, "hydrogen_bonds_accepted": 1, "angle_from_the_leaving_atom": 86}, {"atoms": "Si2–O4", "group": "OH", "length_ang": 1.713, "bond_order": 0.64, "charge": -0.94, "hydrogen_bonds_accepted": 0, "angle_from_the_leaving_atom": 89}, {"atoms": "Si2–F8", "group": "F", "length_ang": 1.719, "bond_order": 0.49, "charge": -0.64, "hydrogen_bonds_accepted": 0, "angle_from_the_leaving_atom": 85}, {"atoms": "Si2–O11", "group": "OH", "length_ang": 1.731, "bond_order": 0.61, "charge": -0.87, "hydrogen_bonds_accepted": 1, "angle_from_the_leaving_atom": 82}]}, {"point": "the products' complex", "molecules": "SiH₇N₂O₂F + Si₂H₇N + NH₃ + 2 H₂O", "free_energy_at_25_C_kJ_per_mol": {"ωB97M-V": -26.2, "PBE0-D3(BJ)": -24.0, "r²SCAN-D4": -32.1, "LC-ωPBE-D3(BJ)": -17.9, "ωB97M-V in C-PCM": -29.7}, "energy_without_thermal_terms_by_ωB97M-V_kJ_per_mol": -106.4, "centre": "Si2", "centre's_charge": 1.85, "centre's_neighbours": [{"atoms": "Si2–N5", "group": "NH(Si)(Si), which leaves", "length_ang": 3.818, "bond_order": 0, "charge": -1.2, "hydrogen_bonds_accepted": 0}, {"atoms": "Si2–N1", "group": "NH₃", "length_ang": 1.99, "bond_order": 0.41, "charge": -0.76, "hydrogen_bonds_accepted": 0}, {"atoms": "Si2–N3", "group": "NH₂", "length_ang": 1.728, "bond_order": 0.78, "charge": -1.03, "hydrogen_bonds_accepted": 1}, {"atoms": "Si2–O4", "group": "OH", "length_ang": 1.692, "bond_order": 0.66, "charge": -0.89, "hydrogen_bonds_accepted": 1}, {"atoms": "Si2–F8", "group": "F", "length_ang": 1.709, "bond_order": 0.51, "charge": -0.65, "hydrogen_bonds_accepted": 0}, {"atoms": "Si2–O11", "group": "OH", "length_ang": 1.66, "bond_order": 0.72, "charge": -0.92, "hydrogen_bonds_accepted": 1}]}], "another_path": {"mechanism": "associative: the centre takes a new group, and the bond breaks afterwards", "points": ["the reactants' complex", {"point": "saddle 6", "what": "Between the two ends of its descents, Si2–F8 forms.", "unstable_mode_per_cm": "104i", "that_mode_mostly_changes": ["Si2–F8"], "free_energy_at_25_C_kJ_per_mol": {"ωB97M-V": 77.7, "PBE0-D3(BJ)": 71.7, "r²SCAN-D4": 67.8, "LC-ωPBE-D3(BJ)": 75.8, "ωB97M-V in C-PCM": 83.6}, "energy_without_thermal_terms_by_ωB97M-V_kJ_per_mol": -0.6, "centre": "Si2", "centre's_charge": 1.76, "centre's_neighbours": [{"atoms": "Si2–N5", "group": "N(Si)(Si), which leaves", "length_ang": 1.733, "bond_order": 0.71, "charge": -1.33, "hydrogen_bonds_accepted": 0}, {"atoms": "Si2–N1", "group": "NH₂", "length_ang": 1.7, "bond_order": 0.84, "charge": -1.03, "hydrogen_bonds_accepted": 0, "angle_from_the_leaving_atom": 112}, {"atoms": "Si2–N3", "group": "NH₃", "length_ang": 1.905, "bond_order": 0.47, "charge": -0.77, "hydrogen_bonds_accepted": 0, "angle_from_the_leaving_atom": 100}, {"atoms": "Si2–O4", "group": "O", "length_ang": 1.587, "bond_order": 0.95, "charge": -1.01, "hydrogen_bonds_accepted": 3, "angle_from_the_leaving_atom": 114}, {"atoms": "Si2–F8", "group": "F", "length_ang": 2.645, "bond_order": 0.1, "charge": -0.76, "hydrogen_bonds_accepted": 1, "angle_from_the_leaving_atom": 85}]}, {"point": "intermediate 5", "what": "an adduct", "molecules": "Si₃H₁₁N₃OF⁻ + NH₄⁺ + 3 H₂O", "free_energy_at_25_C_kJ_per_mol": {"ωB97M-V": 21.7, "PBE0-D3(BJ)": 18.5, "r²SCAN-D4": 11.9, "LC-ωPBE-D3(BJ)": 22.5, "ωB97M-V in C-PCM": 24.9}, "energy_without_thermal_terms_by_ωB97M-V_kJ_per_mol": -55.2, "centre": "Si2", "centre's_charge": 1.76, "centre's_neighbours": [{"atoms": "Si2–N5", "group": "N(Si)(Si), which leaves", "length_ang": 1.777, "bond_order": 0.63, "charge": -1.34, "hydrogen_bonds_accepted": 0}, {"atoms": "Si2–N1", "group": "NH₂", "length_ang": 1.719, "bond_order": 0.82, "charge": -1.03, "hydrogen_bonds_accepted": 0, "angle_from_the_leaving_atom": 117}, {"atoms": "Si2–N3", "group": "NH₃", "length_ang": 2.086, "bond_order": 0.35, "charge": -0.76, "hydrogen_bonds_accepted": 0, "angle_from_the_leaving_atom": 89}, {"atoms": "Si2–O4", "group": "O", "length_ang": 1.62, "bond_order": 0.85, "charge": -1.01, "hydrogen_bonds_accepted": 3, "angle_from_the_leaving_atom": 114}, {"atoms": "Si2–F8", "group": "F", "length_ang": 1.764, "bond_order": 0.44, "charge": -0.62, "hydrogen_bonds_accepted": 1, "angle_from_the_leaving_atom": 94}]}, {"point": "saddle 7", "what": "Between the two ends of its descents, H24 moves from N9 to N5.", "unstable_mode_per_cm": "1092i", "that_mode_mostly_changes": ["N9–H24", "N5–H24"], "free_energy_at_25_C_kJ_per_mol": {"ωB97M-V": 71.6, "PBE0-D3(BJ)": 61.3, "r²SCAN-D4": 52.2, "LC-ωPBE-D3(BJ)": 72.4, "ωB97M-V in C-PCM": 66.2}, "energy_without_thermal_terms_by_ωB97M-V_kJ_per_mol": -4.3, "centre": "Si2", "centre's_charge": 1.78, "centre's_neighbours": [{"atoms": "Si2–N5", "group": "NH(Si)(Si), which leaves", "length_ang": 1.967, "bond_order": 0.45, "charge": -1.2, "hydrogen_bonds_accepted": 0}, {"atoms": "Si2–N1", "group": "NH₂", "length_ang": 1.723, "bond_order": 0.81, "charge": -1.03, "hydrogen_bonds_accepted": 0, "angle_from_the_leaving_atom": 92}, {"atoms": "Si2–N3", "group": "NH₃", "length_ang": 2.001, "bond_order": 0.41, "charge": -0.76, "hydrogen_bonds_accepted": 0, "angle_from_the_leaving_atom": 173}, {"atoms": "Si2–O4", "group": "O", "length_ang": 1.605, "bond_order": 0.87, "charge": -1.06, "hydrogen_bonds_accepted": 2, "angle_from_the_leaving_atom": 93}, {"atoms": "Si2–F8", "group": "F", "length_ang": 1.663, "bond_order": 0.55, "charge": -0.61, "hydrogen_bonds_accepted": 0, "angle_from_the_leaving_atom": 88}], "other_changing_bonds": [{"atoms": "N5–H24", "length_ang": 1.263, "bond_order": 0.46}, {"atoms": "N9–H24", "length_ang": 1.356, "bond_order": 0.39}]}, {"point": "intermediate 6", "what": "an adduct", "molecules": "Si₃H₁₂N₃OF + NH₃ + 3 H₂O", "free_energy_at_25_C_kJ_per_mol": {"ωB97M-V": 54.5, "PBE0-D3(BJ)": 52.7, "r²SCAN-D4": 47.1, "LC-ωPBE-D3(BJ)": 58.8, "ωB97M-V in C-PCM": 52.3}, "energy_without_thermal_terms_by_ωB97M-V_kJ_per_mol": -23.7, "centre": "Si2", "centre's_charge": 1.79, "centre's_neighbours": [{"atoms": "Si2–N5", "group": "NH(Si)(Si), which leaves", "length_ang": 2.037, "bond_order": 0.39, "charge": -1.12, "hydrogen_bonds_accepted": 0}, {"atoms": "Si2–N1", "group": "NH₂", "length_ang": 1.711, "bond_order": 0.83, "charge": -1.04, "hydrogen_bonds_accepted": 0, "angle_from_the_leaving_atom": 90}, {"atoms": "Si2–N3", "group": "NH₃", "length_ang": 1.959, "bond_order": 0.44, "charge": -0.77, "hydrogen_bonds_accepted": 0, "angle_from_the_leaving_atom": 172}, {"atoms": "Si2–O4", "group": "O", "length_ang": 1.6, "bond_order": 0.88, "charge": -1.06, "hydrogen_bonds_accepted": 2, "angle_from_the_leaving_atom": 90}, {"atoms": "Si2–F8", "group": "F", "length_ang": 1.663, "bond_order": 0.54, "charge": -0.61, "hydrogen_bonds_accepted": 0, "angle_from_the_leaving_atom": 86}]}, {"point": "saddle 8", "what": "Between the two ends of its descents, Si2–N5 breaks.", "unstable_mode_per_cm": "183i", "that_mode_mostly_changes": ["Si2–N5"], "free_energy_at_25_C_kJ_per_mol": {"ωB97M-V": 59.2, "PBE0-D3(BJ)": 60.0, "r²SCAN-D4": 53.0, "LC-ωPBE-D3(BJ)": 68.4, "ωB97M-V in C-PCM": 54.9}, "energy_without_thermal_terms_by_ωB97M-V_kJ_per_mol": -18.1, "centre": "Si2", "centre's_charge": 1.81, "centre's_neighbours": [{"atoms": "Si2–N5", "group": "NH(Si)(Si), which leaves", "length_ang": 2.369, "bond_order": 0.22, "charge": -1.15, "hydrogen_bonds_accepted": 0}, {"atoms": "Si2–N1", "group": "NH₂", "length_ang": 1.701, "bond_order": 0.85, "charge": -1.04, "hydrogen_bonds_accepted": 0, "angle_from_the_leaving_atom": 85}, {"atoms": "Si2–N3", "group": "NH₃", "length_ang": 1.907, "bond_order": 0.48, "charge": -0.78, "hydrogen_bonds_accepted": 0, "angle_from_the_leaving_atom": 171}, {"atoms": "Si2–O4", "group": "O", "length_ang": 1.581, "bond_order": 0.95, "charge": -1.06, "hydrogen_bonds_accepted": 2, "angle_from_the_leaving_atom": 87}, {"atoms": "Si2–F8", "group": "F", "length_ang": 1.644, "bond_order": 0.57, "charge": -0.6, "hydrogen_bonds_accepted": 0, "angle_from_the_leaving_atom": 82}]}, "the products' complex"]}, "other_minima": [{"point": "intermediate 7", "what": "an adduct", "molecules": "Si₃H₁₄N₃O₂⁺ + F⁻ + NH₃ + 2 H₂O", "free_energy_at_25_C_kJ_per_mol": {"ωB97M-V": -7.2, "PBE0-D3(BJ)": -12.1, "r²SCAN-D4": -16.5, "LC-ωPBE-D3(BJ)": -8.3, "ωB97M-V in C-PCM": -7.1}, "energy_without_thermal_terms_by_ωB97M-V_kJ_per_mol": -97.0, "centre": "Si2", "centre's_charge": 1.78, "centre's_neighbours": [{"atoms": "Si2–N5", "group": "N(Si)(Si), which leaves", "length_ang": 1.762, "bond_order": 0.65, "charge": -1.35, "hydrogen_bonds_accepted": 0}, {"atoms": "Si2–N1", "group": "NH₃", "length_ang": 1.985, "bond_order": 0.42, "charge": -0.75, "hydrogen_bonds_accepted": 0, "angle_from_the_leaving_atom": 92}, {"atoms": "Si2–N3", "group": "NH₃", "length_ang": 1.975, "bond_order": 0.45, "charge": -0.76, "hydrogen_bonds_accepted": 0, "angle_from_the_leaving_atom": 92}, {"atoms": "Si2–O4", "group": "OH", "length_ang": 1.644, "bond_order": 0.78, "charge": -0.94, "hydrogen_bonds_accepted": 0, "angle_from_the_leaving_atom": 116}, {"atoms": "Si2–O11", "group": "OH", "length_ang": 1.644, "bond_order": 0.78, "charge": -0.94, "hydrogen_bonds_accepted": 0, "angle_from_the_leaving_atom": 116}], "imaginary_modes_counted_as_real_per_cm": ["21i"]}], "net_reaction": {"about": "That bond's reaction with the neutral reagent, between separate molecules in the continuum with no explicit water, each at 1 mol/L but for water, which is pure. Against eight measured equilibria, ωB97M-V's net reactions are 28 kJ/mol (109%) too favourable for the four in which HF replaces a borate's OH, and 6 (47%) off on average for the rest. Against the NBS tables (Wagman et al., J. Phys. Chem. Ref. Data 11, Suppl. 2, 1982), ωB97M-V in SMD hydrates a lone HF 14 kJ/mol (43%) too weakly, and a water 4 kJ/mol (16%) too strongly, which by itself makes the side with HF too high.", "smiles": "F + N[Si](N)(O)N([SiH3])[SiH3] >> N[Si](N)(O)F + [SiH3]N[SiH3]", "free_energy_at_25_C_kJ_per_mol": {"ωB97M-V": -82.5, "PBE0-D3(BJ)": -77.9, "r²SCAN-D4": -87.3, "LC-ωPBE-D3(BJ)": -76.1, "CCSD(T)": -81.9, "ωB97M-V in C-PCM": -81.8}, "energy_without_thermal_terms_by_ωB97M-V_kJ_per_mol": -68.6}, "other_saddles_or_held_points": {"about": "These are the structures' own B3LYP-D4 energies, with no thermal terms, above the reactants' complex. None is on the paths above.", "list": [{"between": ["intermediate 7", "intermediate 3"], "is_a_saddle": true, "energy_kJ_per_mol": 23.9, "changing_bonds_ang": ["Si–F 2.52"]}, {"between": ["the products' complex", "an adduct"], "is_a_saddle": true, "energy_kJ_per_mol": 61.2, "changing_bonds_ang": ["Si–N 3.19", "N–H 1.11", "O–H 1.51"]}, {"between": ["intermediate 3", "intermediate 1"], "is_a_saddle": true, "energy_kJ_per_mol": 64.3, "changing_bonds_ang": ["N–H 1.08", "Si–O 2.94"]}, {"between": ["intermediate 3", "an adduct"], "is_a_saddle": true, "energy_kJ_per_mol": 64.7, "changing_bonds_ang": ["N–H 1.32", "N–H 1.29"]}]}, "starts_in_the_search": 9528, "series": ["Si–N(SiH₃)₂, with NH₂ or OH on the centre, in which what changes is the number of OH groups on the centre", "Si(NH₂)₂(OH)–N(SiH₃)₂ with each etchant"], "structures_ang": {"the separate cluster": ["N 1.987 1.061 -0.650", "Si 0.442 0.920 0.064", "N -0.591 1.899 -0.873", "O 0.625 1.279 1.675", "N -0.298 -0.651 0.162", "Si -0.706 -1.479 -1.315", "Si -0.677 -1.384 1.695", "H 2.804 0.683 -0.176", "H 2.095 1.005 -1.660", "H -1.601 1.843 -0.770", "H -0.300 2.818 -1.198", "H 1.101 2.090 1.905", "H -0.417 -2.929 -1.187", "H 0.102 -0.922 -2.426", "H -2.144 -1.333 -1.663", "H 0.535 -1.674 2.501", "H -1.361 -2.672 1.405", "H -1.596 -0.552 2.509"], "the reactants' complex": ["N 1.017 1.042 -1.222", "Si 0.015 -0.360 -1.070", "N -1.573 0.277 -0.828", "O 0.535 -1.264 0.191", "N 0.086 -1.491 -2.384", "Si 0.611 -3.133 -2.123", "Si -0.365 -0.995 -3.991", "F 0.527 -0.224 2.551", "N 1.123 2.180 1.489", "O 1.439 -1.386 4.713", "O -1.965 0.605 1.997", "O -1.493 3.292 1.958", "H 2.007 0.866 -1.397", "H 0.702 1.768 -1.869", "H -2.360 -0.304 -1.121", "H -1.743 1.237 -1.128", "H 0.544 -0.884 1.115", "H 2.012 -3.214 -1.645", "H -0.262 -3.864 -1.174", "H 0.530 -3.813 -3.444", "H 0.741 -1.228 -4.955", "H -0.682 0.453 -3.962", "H -1.556 -1.737 -4.479", "H 0.289 2.773 1.677", "H 1.021 1.291 2.037", "H 1.981 2.675 1.746", "H 1.140 1.914 0.475", "H 1.036 -2.266 4.746", "H 1.080 -0.973 3.884", "H -1.098 0.265 2.325", "H -1.902 0.466 1.018", "H -1.672 3.692 2.822", "H -1.764 2.341 2.049"], "saddle 1": ["N 1.455 -1.097 0.275", "Si 0.094 -0.469 -0.544", "N -0.049 1.353 -0.223", "O 0.527 -0.433 -2.128", "N -1.449 -1.215 -0.567", "Si -2.424 -1.075 -2.009", "Si -2.053 -2.170 0.768", "F -0.531 -0.292 1.783", "N 2.728 1.032 -2.627", "O 2.618 1.447 1.129", "O -2.273 1.630 1.723", "O 1.031 1.043 3.382", "H 1.350 -1.430 1.230", "H 2.061 -1.710 -0.269", "H -0.868 1.608 0.358", "H 0.797 1.691 0.272", "H -3.106 1.304 1.351", "H -2.036 -2.034 -3.074", "H -2.347 0.302 -2.554", "H -3.833 -1.350 -1.632", "H -0.983 -2.891 1.488", "H -2.946 -1.443 1.699", "H -2.909 -3.217 0.134", "H 2.579 2.008 -2.356", "H 3.516 0.693 -2.069", "H 3.040 1.043 -3.601", "H -0.115 1.881 -1.100", "H 2.473 0.539 0.781", "H 2.185 1.405 2.012", "H -1.721 0.817 1.869", "H 1.359 0.107 -2.362", "H 1.401 0.439 4.043", "H 0.430 0.482 2.818"], "intermediate 1": ["N 0.604 2.026 -0.091", "Si 0.532 0.311 -0.368", "N -1.398 0.595 -0.896", "O -0.068 -0.831 0.679", "N 0.890 -0.320 -1.981", "Si 1.454 0.785 -3.186", "Si 0.741 -2.026 -2.235", "F 2.130 0.145 0.232", "N 1.548 -2.256 2.298", "O -2.516 -1.306 1.712", "O -2.985 1.450 1.630", "O -0.486 2.364 2.512", "H 1.528 2.445 -0.003", "H -0.026 2.665 -0.571", "H -1.831 -0.292 -1.164", "H -1.505 1.221 -1.698", "H -2.908 0.478 1.761", "H 2.713 1.464 -2.780", "H 1.701 0.054 -4.452", "H 0.453 1.855 -3.448", "H 1.159 -2.353 -3.621", "H -0.661 -2.487 -2.049", "H 1.585 -2.807 -1.294", "H 2.309 -2.697 1.777", "H 1.049 -3.007 2.781", "H 1.985 -1.681 3.023", "H -1.973 0.981 -0.132", "H -2.370 -1.675 2.596", "H -1.607 -1.174 1.334", "H -2.151 1.813 2.006", "H 0.590 -1.331 1.271", "H -0.050 2.285 1.621", "H -0.436 3.306 2.735"], "saddle 2": ["N -0.540 -0.457 -1.752", "Si -0.314 0.362 -0.115", "N -0.400 0.990 1.810", "O 0.810 -0.750 0.332", "N 0.296 1.923 -0.631", "Si 2.022 2.106 -0.730", "Si -0.817 3.179 -1.077", "F -1.967 0.376 0.052", "N 2.045 -0.989 2.683", "O -1.524 -2.768 -1.579", "O -3.145 -2.331 0.503", "O 0.951 -3.381 -0.647", "H 0.354 -0.561 -2.240", "H -1.137 0.091 -2.377", "H 0.506 1.311 2.163", "H -1.048 1.775 1.918", "H 1.253 -0.785 1.253", "H 2.621 1.126 -1.672", "H 2.660 1.895 0.596", "H 2.335 3.476 -1.199", "H -1.745 2.716 -2.142", "H -1.649 3.595 0.083", "H -0.060 4.352 -1.571", "H 2.578 -0.167 2.979", "H 1.425 -1.231 3.461", "H 2.717 -1.755 2.597", "H -0.724 0.260 2.453", "H -1.915 -3.015 -2.429", "H -1.054 -1.619 -1.693", "H -2.580 -2.540 -0.296", "H -3.038 -1.373 0.607", "H 0.050 -3.339 -1.058", "H 1.036 -2.474 -0.282"], "intermediate 2": ["N 0.835 -0.550 1.757", "Si 0.979 0.051 -0.101", "N 1.400 0.560 -1.922", "O 0.248 -1.278 -0.676", "N 0.120 1.541 0.223", "Si 0.997 2.952 0.740", "Si -1.608 1.673 0.067", "F 2.597 0.189 0.208", "N -1.083 0.875 -3.424", "O -0.801 -3.035 0.766", "O -1.976 -1.399 2.412", "O 1.481 -3.506 1.947", "H -0.147 -0.655 2.059", "H 1.276 -1.471 1.908", "H 0.520 0.685 -2.484", "H 1.928 1.435 -1.987", "H 1.277 0.105 2.407", "H 1.696 2.719 2.030", "H 0.017 4.053 0.911", "H 2.014 3.356 -0.265", "H -1.981 2.721 -0.916", "H -2.234 2.042 1.364", "H -2.162 0.375 -0.377", "H -0.955 0.678 -4.419", "H -1.801 0.227 -3.090", "H -1.488 1.812 -3.365", "H 1.960 -0.152 -2.400", "H 0.596 -3.440 1.460", "H -1.274 -3.705 0.254", "H -2.710 -0.955 1.963", "H -1.634 -2.087 1.750", "H 2.117 -3.798 1.278", "H -0.206 -2.019 -0.075"], "saddle 3": ["N -1.446 -1.335 -0.622", "Si -0.560 0.094 0.353", "N 0.092 1.802 0.864", "O 0.881 -0.201 -0.420", "N -0.435 -0.738 1.895", "Si 1.037 -1.607 2.211", "Si -1.738 -0.643 3.039", "F -2.089 0.759 0.478", "N 1.235 -1.975 -2.414", "O 2.448 1.863 -1.582", "O -1.048 1.233 -2.011", "O 0.244 3.352 -1.370", "H -0.912 -2.209 -0.613", "H -1.601 -1.086 -1.604", "H 1.055 1.736 1.206", "H 0.107 2.504 0.064", "H -0.598 2.137 -1.844", "H 1.282 -2.678 1.213", "H 2.226 -0.717 2.231", "H 0.926 -2.246 3.546", "H -1.373 -1.409 4.255", "H -2.996 -1.216 2.493", "H -2.020 0.759 3.442", "H 1.122 -2.961 -2.168", "H 0.614 -1.799 -3.209", "H 0.972 -0.902 -1.147", "H -0.465 2.213 1.618", "H 1.720 2.544 -1.577", "H -2.366 -1.547 -0.225", "H 2.008 1.091 -1.168", "H -0.459 0.792 -2.641", "H 2.191 -1.870 -2.763", "H -0.054 4.259 -1.528"], "intermediate 3": ["N -1.532 1.429 -0.596", "Si -0.542 0.229 0.627", "N 0.549 -0.840 1.875", "O -1.705 0.549 1.877", "N -1.490 -1.233 0.088", "Si -2.832 -1.801 1.005", "Si -0.973 -1.993 -1.372", "F 0.350 1.656 1.172", "N 1.399 2.123 -2.145", "O 3.149 -0.870 -0.146", "O 0.657 -0.045 -0.594", "O 3.110 1.623 1.214", "H -1.207 2.398 -0.540", "H -2.526 1.434 -0.356", "H 1.314 -0.302 2.291", "H -0.016 -1.202 2.647", "H -1.454 1.278 2.458", "H -2.496 -2.128 2.418", "H -4.007 -0.887 1.022", "H -3.323 -3.075 0.404", "H -0.972 -1.102 -2.564", "H 0.341 -2.687 -1.303", "H -1.959 -3.067 -1.698", "H 1.283 3.003 -1.637", "H 2.387 2.065 -2.401", "H 0.876 2.220 -3.019", "H 0.974 -1.646 1.411", "H 3.600 -0.874 -1.003", "H -1.462 1.147 -1.578", "H 2.200 -0.629 -0.352", "H 0.904 0.747 -1.152", "H 3.271 0.774 0.748", "H 2.134 1.703 1.198"], "saddle 4": ["N 1.840 1.373 1.441", "Si 0.931 0.186 0.150", "N 0.968 -1.214 1.394", "O -0.614 0.678 0.709", "N 0.061 -1.076 -1.176", "Si -1.712 -1.168 -0.902", "Si 0.518 -0.789 -2.881", "F 2.475 -0.376 -0.362", "N -1.800 3.032 -0.090", "O 0.774 -3.404 0.183", "O 0.969 1.431 -1.062", "O -1.873 0.147 3.005", "H 2.855 1.237 1.462", "H 1.679 2.355 1.201", "H 1.856 -1.242 1.901", "H 0.237 -1.143 2.103", "H -0.990 1.540 0.365", "H -2.192 -2.196 -1.869", "H -2.014 -1.661 0.452", "H -2.382 0.096 -1.255", "H 0.293 -2.067 -3.602", "H 1.935 -0.413 -3.022", "H -0.383 0.235 -3.450", "H -1.943 3.077 -1.102", "H -2.421 -0.629 2.819", "H -1.257 3.860 0.164", "H -2.721 3.143 0.340", "H 0.893 -2.359 0.840", "H 1.668 -3.755 0.060", "H 1.844 1.555 -1.452", "H 1.501 1.246 2.399", "H 0.412 -2.032 -0.906", "H -1.405 0.333 2.145"], "intermediate 4": ["N 2.191 1.385 1.114", "Si 1.020 0.186 0.056", "N 1.192 -1.160 1.266", "O -0.406 0.773 0.818", "N -0.148 -1.042 -1.144", "Si -1.770 -1.292 -0.415", "Si -0.162 -0.531 -2.860", "F 2.417 -0.449 -0.743", "N -1.882 2.916 -0.148", "O 0.711 -3.606 0.214", "O 0.906 1.410 -1.191", "O -1.349 0.374 3.275", "H 3.184 1.160 1.002", "H 2.075 2.364 0.839", "H 2.164 -1.308 1.541", "H 0.663 -1.014 2.125", "H -0.872 1.559 0.417", "H -2.382 -2.419 -1.170", "H -1.685 -1.689 0.998", "H -2.608 -0.101 -0.644", "H -0.721 -1.678 -3.626", "H 1.198 -0.276 -3.366", "H -1.077 0.613 -3.037", "H -2.128 2.771 -1.130", "H -1.858 -0.448 3.226", "H -1.419 3.826 -0.095", "H -2.763 3.006 0.364", "H 0.907 -2.715 0.668", "H 1.580 -3.968 -0.012", "H 1.716 1.481 -1.712", "H 1.984 1.329 2.115", "H 0.315 -1.963 -1.093", "H -0.994 0.503 2.351"], "saddle 5": ["N -0.214 -1.767 -2.271", "Si 0.098 -0.605 -0.775", "N -0.335 -1.748 0.524", "O -1.488 0.040 -0.737", "N 0.737 0.968 1.054", "Si 2.249 0.463 1.775", "Si 0.555 2.612 0.477", "F 1.725 -1.150 -0.675", "N -1.489 0.529 2.951", "O -1.422 -3.993 -0.597", "O 0.639 0.705 -1.769", "O -0.757 2.376 -3.372", "H -0.802 -1.317 -2.979", "H 0.658 -2.036 -2.737", "H 0.446 -2.053 1.103", "H -1.067 -1.409 1.146", "H -1.633 0.793 -1.325", "H 2.547 1.255 3.002", "H 2.178 -0.959 2.176", "H 3.356 0.694 0.821", "H 0.519 3.552 1.635", "H -0.710 2.794 -0.263", "H 1.723 2.988 -0.351", "H -1.404 -0.311 3.528", "H -0.228 1.779 -2.785", "H -2.390 0.461 2.471", "H -1.563 1.318 3.597", "H -1.010 -3.210 -0.107", "H -0.791 -4.720 -0.486", "H 1.590 0.696 -1.940", "H -0.687 -2.639 -1.992", "H -0.052 0.758 1.714", "H -0.978 3.133 -2.811"], "the products' complex": ["N 0.718 -0.600 1.855", "Si 0.622 1.052 0.750", "N -0.916 1.390 1.461", "O 2.078 1.475 1.502", "N -2.756 -0.496 -0.124", "Si -2.656 -0.567 -1.842", "Si -3.564 -1.534 0.987", "F 0.586 2.495 -0.167", "N 0.679 0.987 -3.114", "O 2.901 -1.693 -0.636", "O 0.742 0.054 -0.571", "O 4.204 -0.291 1.458", "H 1.565 -1.138 1.651", "H -0.071 -1.227 1.673", "H -1.310 2.321 1.350", "H -1.203 0.983 2.348", "H 2.402 2.350 1.243", "H -3.938 -1.092 -2.378", "H -1.574 -1.453 -2.355", "H -2.412 0.794 -2.381", "H -4.458 -2.436 0.219", "H -4.375 -0.761 1.966", "H -2.619 -2.371 1.779", "H 5.000 0.187 1.182", "H 0.481 0.219 -3.759", "H -0.051 1.688 -3.261", "H -2.123 0.189 0.325", "H 3.451 -1.275 0.062", "H 2.107 -1.112 -0.670", "H 3.495 0.395 1.500", "H 0.725 -0.412 2.862", "H 0.712 0.470 -1.494", "H 1.558 1.410 -3.421"], "saddle 6": ["N -0.048 2.575 -0.309", "Si -0.460 0.928 -0.217", "N -2.339 1.172 -0.413", "O -0.422 0.011 1.077", "N -0.109 0.076 -1.686", "Si 0.275 1.000 -3.110", "Si -0.158 -1.662 -1.655", "F 2.165 1.110 0.053", "N 1.549 -1.540 1.959", "O 3.546 -0.931 0.063", "O -2.438 -1.601 1.782", "O -0.600 1.191 3.483", "H 0.924 2.799 -0.110", "H -0.694 3.301 -0.008", "H -2.825 0.270 -0.481", "H -2.594 1.708 -1.250", "H -1.689 -1.006 1.502", "H -0.800 1.976 -3.422", "H 1.552 1.744 -2.992", "H 0.394 0.060 -4.253", "H 0.951 -2.253 -0.866", "H -0.058 -2.170 -3.044", "H -1.435 -2.142 -1.066", "H 1.226 -2.511 2.000", "H 1.839 -1.249 2.897", "H 2.360 -1.464 1.302", "H -2.755 1.659 0.389", "H 3.371 -1.417 -0.756", "H 2.985 -0.066 -0.002", "H -2.575 -2.185 1.022", "H 0.762 -0.904 1.602", "H -1.348 0.759 3.921", "H -0.550 0.761 2.586"], "intermediate 5": ["N -0.098 2.673 -0.200", "Si -0.076 0.956 -0.115", "N -2.150 1.081 -0.300", "O -0.281 -0.008 1.170", "N -0.028 0.081 -1.661", "Si 0.253 1.000 -3.095", "Si -0.273 -1.627 -1.642", "F 1.681 1.025 0.027", "N 1.641 -1.557 1.961", "O 3.464 -0.938 -0.271", "O -2.309 -1.551 1.856", "O -0.619 1.184 3.531", "H 0.751 3.217 -0.092", "H -0.932 3.250 -0.216", "H -2.560 0.147 -0.355", "H -2.462 1.590 -1.131", "H -1.553 -0.963 1.553", "H -0.856 1.951 -3.383", "H 1.503 1.800 -3.019", "H 0.367 0.078 -4.254", "H -0.184 -2.155 -3.026", "H -1.613 -1.990 -1.103", "H 0.730 -2.344 -0.813", "H 1.294 -2.516 2.051", "H 2.015 -1.256 2.865", "H 2.397 -1.531 1.254", "H -2.580 1.536 0.510", "H 3.264 -1.483 -1.047", "H 2.823 -0.193 -0.312", "H -2.545 -2.066 1.071", "H 0.826 -0.880 1.630", "H -1.388 0.742 3.920", "H -0.503 0.748 2.638"], "saddle 7": ["N 1.656 0.516 1.330", "Si 0.176 0.669 0.459", "N -0.643 1.462 2.103", "O -0.978 -0.437 0.319", "N 1.026 0.128 -1.230", "Si 2.546 0.878 -1.706", "Si 0.892 -1.626 -1.404", "F -0.136 2.149 -0.232", "N -0.770 0.993 -2.929", "O -0.577 -0.721 4.159", "O -3.036 -0.030 -1.226", "O -1.208 -2.324 2.051", "H 1.703 0.631 2.339", "H 2.426 -0.059 1.004", "H -0.665 0.786 2.884", "H -0.173 2.307 2.442", "H -2.246 -0.214 -0.618", "H 2.704 0.763 -3.179", "H 3.699 0.204 -1.061", "H 2.540 2.311 -1.338", "H 1.969 -2.044 -2.349", "H 1.128 -2.355 -0.140", "H -0.396 -2.007 -2.021", "H 0.181 0.560 -2.065", "H -0.747 2.011 -3.027", "H -0.685 0.584 -3.862", "H -1.614 1.724 1.913", "H -0.817 -1.374 3.451", "H -1.317 -0.745 4.784", "H -3.341 -0.902 -1.515", "H -1.683 0.724 -2.535", "H -1.102 -1.591 1.347", "H -0.512 -2.968 1.854"], "intermediate 6": ["N -0.196 2.218 0.060", "Si 0.061 0.633 0.653", "N -0.612 1.164 2.415", "O -0.908 -0.632 0.505", "N 1.007 0.128 -1.079", "Si 2.688 0.684 -1.265", "Si 0.753 -1.634 -1.291", "F 1.513 0.335 1.407", "N -0.631 1.164 -3.186", "O -0.190 -1.126 4.266", "O -3.044 -0.461 -1.029", "O -0.991 -2.623 2.144", "H -0.684 2.933 0.590", "H -0.073 2.490 -0.909", "H -0.475 0.401 3.101", "H -0.152 1.994 2.803", "H -2.216 -0.521 -0.463", "H 3.003 0.762 -2.712", "H 3.584 -0.302 -0.622", "H 2.850 2.019 -0.655", "H 1.755 -2.028 -2.328", "H 1.104 -2.397 -0.080", "H -0.571 -1.942 -1.859", "H 0.427 0.567 -1.859", "H -0.558 2.157 -3.417", "H -0.490 0.649 -4.059", "H -1.616 1.364 2.392", "H 0.765 -1.234 4.388", "H -0.429 -1.755 3.536", "H -2.799 -0.889 -1.862", "H -1.598 0.996 -2.898", "H -0.947 -1.851 1.482", "H -0.333 -3.262 1.832"], "saddle 8": ["N 0.276 2.153 -0.476", "Si 0.184 0.827 0.585", "N -0.209 1.885 2.122", "O -0.987 -0.232 0.671", "N 1.032 -0.433 -1.233", "Si 2.742 -0.165 -1.531", "Si 0.497 -2.087 -0.934", "F 1.609 0.361 1.260", "N -0.807 0.516 -3.290", "O -3.036 -0.138 -0.991", "O -0.304 0.054 4.383", "O -1.246 -1.854 2.679", "H -0.026 3.080 -0.185", "H 0.314 2.069 -1.485", "H -1.130 2.330 2.058", "H -0.225 1.288 2.975", "H -0.607 -0.716 3.835", "H 3.089 -0.500 -2.937", "H 3.514 -1.055 -0.632", "H 3.108 1.247 -1.285", "H 1.305 -3.000 -1.796", "H 0.757 -2.496 0.461", "H -0.916 -2.262 -1.322", "H 0.446 -0.050 -2.020", "H -0.769 1.456 -3.689", "H -0.893 -0.132 -4.076", "H 0.470 2.634 2.297", "H -3.087 -1.019 -1.389", "H -2.245 -0.185 -0.374", "H 0.592 -0.179 4.669", "H -1.676 0.450 -2.751", "H -1.134 -1.254 1.870", "H -0.637 -2.592 2.530"], "intermediate 7": ["N 1.360 -0.835 -2.417", "Si 0.498 -0.260 -0.724", "N -0.245 0.368 0.995", "O 0.634 1.276 -1.295", "N -0.987 -1.118 -1.129", "Si -2.152 -0.348 -2.158", "Si -1.187 -2.731 -0.519", "F 0.202 3.389 0.064", "N 1.998 -1.207 2.723", "O -2.217 2.729 0.747", "O 1.652 -1.140 0.047", "O 1.585 2.497 2.071", "H 1.412 -1.854 -2.500", "H 2.322 -0.487 -2.480", "H 0.426 0.937 1.534", "H -0.528 -0.411 1.596", "H 0.439 2.088 -0.738", "H -1.545 0.043 -3.458", "H -2.705 0.886 -1.544", "H -3.268 -1.288 -2.420", "H -1.005 -2.762 0.956", "H -2.550 -3.213 -0.844", "H -0.199 -3.674 -1.107", "H 1.190 -1.549 3.249", "H 2.779 -1.825 2.955", "H 1.740 -1.146 1.058", "H -1.078 0.962 0.875", "H -2.692 2.545 -0.077", "H -1.321 3.058 0.457", "H 1.074 2.941 1.339", "H 0.871 -0.492 -3.249", "H 1.272 2.910 2.888", "H 2.228 -0.287 3.107"]}, "run_times": ["search by a learned potential (OrbMol-v2) plus a model of solvation (33 atoms): 1,457 s on 32 vCPUs (AMD EPYC).", "convergence of saddles, with the descents to their ends, by B3LYP-D4 in C-PCM water, in PySCF, 12 runs (33 atoms): 419 to 1,157 s each on 16 vCPUs (AMD EPYC, Intel Xeon).", "relaxation of the lowest candidates by B3LYP-D4 in C-PCM water, in PySCF, 9 runs (33 atoms): 533 to 688 s each on 16 vCPUs (AMD EPYC, Intel Xeon).", "vibrations by B3LYP-D4 in C-PCM water, in PySCF, 17 runs (33 atoms): 648 to 1,688 s each on 32 vCPUs (AMD EPYC, Intel Xeon).", "def2-TZVPD single points in PySCF, in four functionals in SMD water, and in ωB97M-V also in C-PCM and a vacuum, 20 runs (33 atoms): 663 to 1,233 s each on 8 vCPUs (AMD EPYC, Intel Xeon).", "search by a learned potential (OrbMol-v2) plus a model of solvation, 2 runs (15 to 18 atoms): 113 to 397 s each on 16 vCPUs (AMD EPYC).", "relaxation of the lowest candidates by B3LYP-D4 in C-PCM water, in PySCF (18 atoms): 172 s on 8 vCPUs (AMD EPYC).", "vibrations by B3LYP-D4 in C-PCM water, in PySCF (18 atoms): 368 s on 16 vCPUs (AMD EPYC).", "relaxation of the lowest candidates by B3LYP-D4 in C-PCM water, in PySCF, 4 runs (2 to 15 atoms): 12 to 152 s each on 4 vCPUs (AMD EPYC).", "vibrations by B3LYP-D4 in C-PCM water, in PySCF, 4 runs (2 to 15 atoms): 7 to 250 s each on 4 vCPUs (AMD EPYC).", "search by a learned potential (OrbMol-v2) plus a model of solvation, 3 runs (2 to 10 atoms): 11 to 133 s each on 4 vCPUs (AMD EPYC).", "def2-TZVPD single points in PySCF, in four functionals in SMD water, and in ωB97M-V also in C-PCM and a vacuum, 5 runs (2 to 18 atoms): 11 to 301 s each on 4 vCPUs (AMD EPYC)."]}